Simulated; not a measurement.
{"series": "Ions by the loss of O from MoO2(NMe2)ₙ, in the gas", "what_changes": "the number of NMe2 ligands, n", "about": "These values are gathered from the members' own records, and the series may have further members that aren't given here. A pair of members is compared in the methods that have both. The methods disagree on it if two put it in opposite orders, each by more than any stated margin, and it's otherwise too close to tell if one is within that margin. Signs are counted likewise. A percentage is null where the mean size is within the margin. Agreement between methods doesn't show that they're right.", "quantities": [{"quantity": "the threshold at 0 K of dissociative attachment, with the electron on what is lost, in eV", "methods_and_checks": ["A threshold is the least energy that an electron has to bring for the parts at rest, with no barrier or resonance calculated, and a negative one means that the step gives out energy. Single points in PySCF, in a triple-zeta basis with diffuse functions (quadruple zeta for CCSD(T)), on ωB97X-D3(BJ) structures, with a shared spin–orbit shift and, unless the value is vertical, zero-point energy. A member may never have been made. Each ion has the lowest form that any start reached. Other isomers weren't searched for, and may lie lower. Thresholds of attachment aren't checked against measurements."], "members": [{"member": "e⁻ + MoO2 → MoO + O⁻", "note": "CCSD(T) is unsure, since its triples move it by 0.61 eV for this value.", "ωB97M-V": 4.78, "PBE0-D3(BJ)": 4.79, "r²SCAN-D4": 5.06, "B2GP-PLYP-D3(BJ)": 5.27, "CCSD(T)": 5.08}, {"member": "e⁻ + MoO2(NMe2) → MoO(NMe2) + O⁻", "ωB97M-V": 5.04, "PBE0-D3(BJ)": 5.07, "r²SCAN-D4": 5.34, "B2GP-PLYP-D3(BJ)": 5.51, "CCSD(T)": 5.38}, {"member": "e⁻ + MoO2(NMe2)2 → MoO(NMe2)2 + O⁻", "ωB97M-V": 5.0, "PBE0-D3(BJ)": 5.3, "r²SCAN-D4": 5.57, "B2GP-PLYP-D3(BJ)": 5.55}], "agreement": {"margin": 0.05, "all methods": {"on_each_member's_sign": {"agree": 3, "disagree": 0}, "on_each_pair's_order": {"agree": 2, "disagree": 0, "too_close_to_tell": 1}}, "PBE0-D3(BJ) against ωB97M-V": {"on_each_member's_sign": {"agree": 3, "disagree": 0}, "on_each_pair's_order": {"agree": 2, "disagree": 0, "too_close_to_tell": 1}, "mean_difference": 0.113, "mean_absolute_difference_as_percent_of_the_mean_size": 2.3, "mean_absolute_difference_in_changes_between_members_as_percent_of_their_mean_size": 111.5}, "r²SCAN-D4 against ωB97M-V": {"on_each_member's_sign": {"agree": 3, "disagree": 0}, "on_each_pair's_order": {"agree": 2, "disagree": 0, "too_close_to_tell": 1}, "mean_difference": 0.383, "mean_absolute_difference_as_percent_of_the_mean_size": 7.8, "mean_absolute_difference_in_changes_between_members_as_percent_of_their_mean_size": 111.5}, "B2GP-PLYP-D3(BJ) against ωB97M-V": {"on_each_member's_sign": {"agree": 3, "disagree": 0}, "on_each_pair's_order": {"agree": 2, "disagree": 0, "too_close_to_tell": 1}, "mean_difference": 0.503, "mean_absolute_difference_as_percent_of_the_mean_size": 10.2, "mean_absolute_difference_in_changes_between_members_as_percent_of_their_mean_size": 30.8}, "CCSD(T) against ωB97M-V": {"on_each_member's_sign": {"agree": 2, "disagree": 0}, "on_each_pair's_order": {"agree": 1, "disagree": 0}, "mean_difference": 0.32, "mean_absolute_difference_as_percent_of_the_mean_size": 6.5, "mean_absolute_difference_in_changes_between_members_as_percent_of_their_mean_size": 15.4}}}, {"quantity": "the threshold at 0 K of dissociative ionisation, in eV", "methods_and_checks": ["A threshold is the least energy that an electron has to bring for the parts at rest, with no barrier or resonance calculated, and a negative one means that the step gives out energy. Single points in PySCF, in a triple-zeta basis with diffuse functions (quadruple zeta for CCSD(T)), on ωB97X-D3(BJ) structures, with a shared spin–orbit shift and, unless the value is vertical, zero-point energy. A member may never have been made. Each ion has the lowest form that any start reached. Other isomers weren't searched for, and may lie lower. The check that follows covers only the members that are marked as within it. On 16 measured thresholds of dissociative ionisation (of halomethanes, three hydrides and three carbonyls), ωB97M-V is off by a mean of 0.25 eV (2.1%), which passes the limit of 3% that was set beforehand, as do its trends."], "members": [{"member": "e⁻ + MoO2 → MoO⁺ + O + 2 e⁻", "note": "The methods disagree on the spin of MoO⁺: the doublet is lower in ωB97M-V, by up to 0.10 eV. The relaxed MoO⁺ is taken as the quartet in every method. CCSD(T) is unsure, since its triples move it by 0.70 eV for this value.", "ωB97M-V": 13.79, "PBE0-D3(BJ)": 13.79, "r²SCAN-D4": 14.23, "B2GP-PLYP-D3(BJ)": 14.04, "CCSD(T)": 13.89}, {"member": "e⁻ + MoO2(NMe2) → MoO(NMe2)⁺ + O + 2 e⁻", "note": "ωB97M-V is 0.37 eV from CCSD(T) for this value, so the main value is unsure. CCSD(T) is unsure, since its triples move it by 0.61 eV for this value.", "ωB97M-V": 13.62, "PBE0-D3(BJ)": 13.62, "r²SCAN-D4": 14.09, "B2GP-PLYP-D3(BJ)": 13.95, "CCSD(T)": 13.99}, {"member": "e⁻ + MoO2(NMe2)2 → MoO(NMe2)2⁺ + O + 2 e⁻", "ωB97M-V": 12.82, "PBE0-D3(BJ)": 12.73, "r²SCAN-D4": 12.98, "B2GP-PLYP-D3(BJ)": 13.03}], "agreement": {"margin": 0.05, "all methods": {"on_each_member's_sign": {"agree": 3, "disagree": 0}, "on_each_pair's_order": {"agree": 2, "disagree": 1}}, "PBE0-D3(BJ) against ωB97M-V": {"on_each_member's_sign": {"agree": 3, "disagree": 0}, "on_each_pair's_order": {"agree": 3, "disagree": 0}, "mean_difference": -0.03, "mean_absolute_difference_as_percent_of_the_mean_size": 0.2, "mean_absolute_difference_in_changes_between_members_as_percent_of_their_mean_size": 9.3}, "r²SCAN-D4 against ωB97M-V": {"on_each_member's_sign": {"agree": 3, "disagree": 0}, "on_each_pair's_order": {"agree": 3, "disagree": 0}, "mean_difference": 0.357, "mean_absolute_difference_as_percent_of_the_mean_size": 2.7, "mean_absolute_difference_in_changes_between_members_as_percent_of_their_mean_size": 32.0}, "B2GP-PLYP-D3(BJ) against ωB97M-V": {"on_each_member's_sign": {"agree": 3, "disagree": 0}, "on_each_pair's_order": {"agree": 3, "disagree": 0}, "mean_difference": 0.263, "mean_absolute_difference_as_percent_of_the_mean_size": 2.0, "mean_absolute_difference_in_changes_between_members_as_percent_of_their_mean_size": 12.4}, "CCSD(T) against ωB97M-V": {"on_each_member's_sign": {"agree": 2, "disagree": 0}, "on_each_pair's_order": {"agree": 0, "disagree": 1}, "mean_difference": 0.235, "mean_absolute_difference_as_percent_of_the_mean_size": 1.7, "mean_absolute_difference_in_changes_between_members_as_percent_of_their_mean_size": 158.8}}}, {"quantity": "the threshold at 0 K of dissociative attachment, with the electron on what remains, in eV", "methods_and_checks": ["A threshold is the least energy that an electron has to bring for the parts at rest, with no barrier or resonance calculated, and a negative one means that the step gives out energy. Single points in PySCF, in a triple-zeta basis with diffuse functions (quadruple zeta for CCSD(T)), on ωB97X-D3(BJ) structures, with a shared spin–orbit shift and, unless the value is vertical, zero-point energy. A member may never have been made. Each ion has the lowest form that any start reached. Other isomers weren't searched for, and may lie lower. Thresholds of attachment aren't checked against measurements."], "members": [{"member": "e⁻ + MoO2 → MoO⁻ + O", "note": "The methods disagree on the spin of MoO⁻: the sextet is lower in PBE0-D3(BJ) and r²SCAN-D4, by up to 0.23 eV. The relaxed MoO⁻ is taken as the quartet in every method.", "ωB97M-V": 5.07, "PBE0-D3(BJ)": 5.24, "r²SCAN-D4": 5.67, "B2GP-PLYP-D3(BJ)": 5.59, "CCSD(T)": 5.24}, {"member": "e⁻ + MoO2(NMe2) → MoO(NMe2)⁻ + O", "note": "In the reference determinant of B2GP-PLYP-D3(BJ), MoO(NMe2)⁻ is a mixture of spins (⟨S²⟩ is 2.22, against 2.00 for a pure triplet), which makes B2GP-PLYP-D3(BJ) less sure.", "ωB97M-V": 5.65, "PBE0-D3(BJ)": 5.81, "r²SCAN-D4": 6.24, "B2GP-PLYP-D3(BJ)": 6.16, "CCSD(T)": 5.92}, {"member": "e⁻ + MoO2(NMe2)2 → MoO(NMe2)2⁻ + O", "ωB97M-V": 5.74, "PBE0-D3(BJ)": 5.97, "r²SCAN-D4": 6.43, "B2GP-PLYP-D3(BJ)": 6.42}], "agreement": {"margin": 0.05, "all methods": {"on_each_member's_sign": {"agree": 3, "disagree": 0}, "on_each_pair's_order": {"agree": 3, "disagree": 0}}, "PBE0-D3(BJ) against ωB97M-V": {"on_each_member's_sign": {"agree": 3, "disagree": 0}, "on_each_pair's_order": {"agree": 3, "disagree": 0}, "mean_difference": 0.187, "mean_absolute_difference_as_percent_of_the_mean_size": 3.4, "mean_absolute_difference_in_changes_between_members_as_percent_of_their_mean_size": 10.4}, "r²SCAN-D4 against ωB97M-V": {"on_each_member's_sign": {"agree": 3, "disagree": 0}, "on_each_pair's_order": {"agree": 3, "disagree": 0}, "mean_difference": 0.627, "mean_absolute_difference_as_percent_of_the_mean_size": 11.4, "mean_absolute_difference_in_changes_between_members_as_percent_of_their_mean_size": 14.9}, "B2GP-PLYP-D3(BJ) against ωB97M-V": {"on_each_member's_sign": {"agree": 3, "disagree": 0}, "on_each_pair's_order": {"agree": 3, "disagree": 0}, "mean_difference": 0.57, "mean_absolute_difference_as_percent_of_the_mean_size": 10.4, "mean_absolute_difference_in_changes_between_members_as_percent_of_their_mean_size": 25.4}, "CCSD(T) against ωB97M-V": {"on_each_member's_sign": {"agree": 2, "disagree": 0}, "on_each_pair's_order": {"agree": 1, "disagree": 0}, "mean_difference": 0.22, "mean_absolute_difference_as_percent_of_the_mean_size": 4.1, "mean_absolute_difference_in_changes_between_members_as_percent_of_their_mean_size": 17.2}}}]}